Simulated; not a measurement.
{"formula": "CrTiVSe4", "space_group": "Cm", "property": "Bader charges", "method": {"name": "r²SCAN, with Bader's analysis of the density", "program": "our DFT code", "known_error": "In our tests on over 100 crystals, our DFT code's and VASP's mean charges of an element differed by 0.01 e in the median, and by about 0.3 e at most, in perchlorates, where our DFT code's match a calculation with all the electrons."}, "notes": ["Sites are numbered by element in the order of the structure's list, and are given only where an element's atoms differ by 0.05 e or more.", "A Bader charge is not an oxidation state: in a salt it's usually smaller, and in an alloy it also counts how the atoms share the space.", "Our own script averages the atoms' charges, and gives any maximum of the density on a bond between two like atoms of a non-metal or metalloid to those atoms.", "The remaining notes are on the crystal's structure and ground state.", "r²SCAN can choose the wrong magnetic order, or give one to a crystal that really has none."], "caution": "The crystal's structure or ground state is in some doubt; see the notes after the results.", "structure": {"cell": {"a": 13.449, "b": 3.649, "c": 6.382, "beta": 117.01}, "sites": [["Cr", "2a", 0, 0, 0], ["Ti", "2a", 0.4848, 0, 0.4303], ["V", "2a", 0.742, 0, 0.7253], ["Se", "2a", 0.1095, 0, 0.7518], ["Se", "2a", 0.3799, 0, 0.7032], ["Se", "2a", 0.6237, 0, 0.2631], ["Se", "2a", 0.861, 0, 0.1708]], "relaxed_in": "r²SCAN", "starting_structure": "a calculated one, made by putting other elements into a structure from the Materials Project or the Crystallography Open Database and relaxing it with the learned potential PET-OMat"}, "values": {"mean_charges_e": {"Cr": 1.23, "Ti": 1.58, "V": 1.25, "Se": -1.02}, "charges_of_unlike_sites_e": {"Se1": -1.07, "Se2": -1.03, "Se3": -0.95, "Se4": -1.01}, "mean_basin_volumes_Å3": {"Cr": 10.8, "Ti": 10.3, "V": 11.5, "Se": 26.7}}, "ground_state": {"method": "r²SCAN", "program": "our DFT code", "energy_above_hull_meV_per_atom": 26, "magnetic_order": "antiferromagnetic"}, "notes_on_the_results": {"notes": ["The remaining notes are on the crystal's structure and ground state.", "Against the structure on which the magnetic orders were first compared, the lowest one's relaxation shifts atoms by up to 0.10 Å.", "Calculated moments can open a gap as narrow as this crystal's in one that is really a metal, as r²SCAN's do in TaSe₂, though a real gap may also be wider."]}, "run_times": {"this_property": ["Our DFT code, r²SCAN single point with Bader charges (14 atoms, 160 k-points, spin-polarised): 45 s on 16 vCPUs (AMD EPYC)."]}}